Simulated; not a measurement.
{"formula": "Y12Fe6Al", "space_group": "Im-3", "property": "magnetic moments under pressure", "method": {"name": "r²SCAN, from cells of slightly less and more volume with the shape and atoms relaxed, at 0 K", "program": "dft", "known_error": "In our tests of r²SCAN on three strongly magnetic metals, the net moment's fall with pressure was within 12% of the measured one in two of them, but three times too small in YFe₂, and in 29 crystals whose d ln m/d ln V was 1 or more, another meta-GGA found no magnetic order in half, and typically differed by a factor of two in the rest."}, "notes": ["The remaining notes are on the crystal's structure and ground state.", "r²SCAN puts the magnetic metals Cr, Fe and Co too low in energy beside many of their compounds, so one that has been made can seem unstable, most of all where that element is among its competing phases.", "r²SCAN can give a metal moments that are too large, or that the real one lacks, and can choose the wrong order."], "structure": {"cell": {"a": 9.808}, "sites": [["Y", "24g", 0, 0.1925, 0.2948], ["Fe", "12e", 0.1118, 0, 0.5], ["Al", "2a", 0, 0, 0]], "relaxed_in": "r²SCAN", "starting_structure": "a calculated one from the Alexandria database"}, "values": {"log_moment_slope_with_log_volume": 0.83, "hydrostatic_bulk_modulus_GPa": 53.8}, "ground_state": {"method": "r²SCAN", "program": "dft", "energy_above_hull_meV_per_atom": 85, "magnetic_order": "ferromagnetic"}, "notes_on_the_results": {"notes": ["With 2% less and more volume (steps of 0.02 in ln V), and the shape and atoms relaxed, in the same magnetic order, the pressure changes by +1.12 and −1.04 GPa, which is a bulk modulus of 53.8 GPa.", "The integral of the spin density's size, which is 1.11 μB per atom, changes by −1.68% when squeezed and by +1.66% when stretched, so d ln m/d ln V is 0.83. The net moment changes by −0.119 and +0.126 μB per formula unit."]}, "run_times": {"this_property": ["r²SCAN relaxation in a fixed cell, 3 runs (19 atoms, 6×6×6 k-mesh, spin-polarised): from 28 s (2 steps) to 65 s (4 steps) on 16 vCPUs (Intel Xeon), summing to 2.4 min."]}}